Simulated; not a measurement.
{"formula": "TaV2Pt", "space_group": "Ama2", "property": "Bader charges", "method": {"name": "r²SCAN, with Bader's analysis of the density", "program": "our DFT code", "known_error": "In our tests on over 100 crystals, our DFT code's and VASP's mean charges of an element differed by 0.01 e in the median, and by about 0.3 e at most, in perchlorates, where our DFT code's match a calculation with all the electrons."}, "notes": ["A Bader charge is not an oxidation state: in a salt it's usually smaller, and in an alloy it also counts how the atoms share the space.", "Our own script averages the atoms' charges, and gives any maximum of the density on a bond between two like atoms of a non-metal or metalloid to those atoms.", "Electrons between the atoms, as in an electride, count as an atom's unless the density has a maximum there.", "The values leave out spin–orbit coupling.", "The remaining notes are on the crystal's structure and ground state.", "r²SCAN can give a metal moments that are too large, or that the real one lacks, and can choose the wrong order."], "structure": {"cell": {"a": 4.92, "b": 7.016, "c": 6.987}, "sites": [["Ta", "4b", 0.25, 0.1288, 0], ["V", "4a", 0, 0, 0.3823], ["V", "4b", 0.25, 0.3808, 0.2499], ["Pt", "4b", 0.25, 0.2491, 0.6264]], "relaxed_in": "r²SCAN", "starting_structure": "a calculated one from the Open Quantum Materials Database"}, "values": {"mean_charges_e": {"Ta": 0.71, "V": 0.78, "Pt": -2.27}, "mean_basin_volumes_Å3": {"Ta": 15.2, "V": 11.1, "Pt": 22.9}}, "ground_state": {"method": "r²SCAN", "program": "our DFT code", "energy_above_hull_meV_per_atom": 7, "magnetic_order": "antiferromagnetic"}, "run_times": {"this_property": ["Our DFT code, r²SCAN single point with Bader charges (8 atoms, 700 k-points, spin-polarised): 86 s on 16 vCPUs (AMD EPYC)."]}}